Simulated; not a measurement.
{"formula": "Tl3Ce3ZrSe8", "space_group": "R-3m", "property": "refractive index and optical absorption", "method": {"name": "r²SCAN+rVV10 by independent particles, moved to HSE06's gap, without excitons, local fields, phonons or spin–orbit coupling", "program": "dft", "known_error": "We have no test on magnets, and in our tests on 54 other crystals with direct gaps over 1.2 eV, it missed the refractive index measured below the gap by 3% on average."}, "notes": ["Spin–orbit coupling, which is left out, splits a partly filled f shell, and may change the gap and this spectrum markedly.", "The onsets share the error of HSE06's gap. We have no test on such magnets, and in our tests on 44 magnetic insulators of 3d metals HSE06 missed the measured gap by 0.7 eV on average.", "Coordinates of k are in the reciprocal axes of the conventional cell.", "The remaining notes are on the crystal's structure and ground state.", "r²SCAN leaves the 4f electron of trivalent Ce at the Fermi level, which can make an insulator a metal. A partly filled 4f shell has several states in r²SCAN, and a calculation can end in one that is up to 0.1 eV per atom above the lowest.", "Beside the open 4f shell of trivalent Ce, Eu or Yb, the gap in r²SCAN+rVV10 usually opens at the 4f levels, and was 4 to 8 times too narrow in our tests on five oxides.", "r²SCAN+rVV10 can choose the wrong magnetic order, or give one to a crystal that really has none."], "caution": "Some of these results are doubtful; see the notes after them.", "structure": {"cell": {"a": 8.456, "c": 23.006}, "sites": [["Tl", "9d", 0.5, 0, 0.5], ["Ce", "9e", 0.5, 0, 0], ["Zr", "3a", 0, 0, 0], ["Se", "6c", 0, 0, 0.2617], ["Se", "18h", 0.1538, 0.8462, 0.0675]], "relaxed_in": "r²SCAN+rVV10", "starting_structure": "a calculated one from the Alexandria database"}, "values": {"refractive_index_at_long_wavelengths": 2.58, "electronic_permittivity": 6.67, "refractive_index_at_589_nm": 2.77, "refractive_index_at_589_nm_by_polarisation": {"across c": 2.75, "along c": 2.82}, "birefringence_at_long_wavelengths": 0.004, "birefringence_at_589_nm": 0.073, "abbe_number": null, "onset_of_direct_absorption_at_1_per_μm_eV": 1.81, "onset_above_band_gap_eV": 0.39, "onset_of_direct_absorption_at_10_per_μm_eV": 3.12, "direct_absorption_at_589_nm_per_μm": 0.8, "efficiency_of_an_ideal_solar_cell_0.5_μm_thick_by_direct_absorption_percent": 17.1}, "ground_state": {"method": "r²SCAN+rVV10", "program": "dft", "energy_above_hull_meV_per_atom": 34, "magnetic_order": "ferromagnetic", "kind_of_order_is_decided_in_this_method": false}, "notes_on_the_results": {"notes": ["Every transition is moved up by 0.93 eV, which makes the least direct gap 1.44 eV, as in HSE06. The band gap in HSE06 is 1.42 eV, and without a phonon or the flip of a spin nothing is absorbed between the two.", "The transition across r²SCAN+rVV10's least direct gap, at the zone-boundary point k = (0, 0, 1.5), is weak: its Kane energy 2|p|²/m is 0.02 eV, as a mean over polarisations (0.03 across c and 0.00 along c). That is summed over the 2 transitions within about 0.03 eV of the lowest. The first transition at that point whose mean Kane energy is 1 eV or more lies 1.54 eV higher.", "Direct absorption that is under 1 per μm, but can still matter in a thick piece, begins at the least direct gap of 1.44 eV.", "Some polarisation reaches 1 per μm at 1.80 eV, and each has done so by 2.49 eV. But they don't all reach it at once until 2.67 eV. By axis, it is first reached at 1.80 eV across c and 2.49 eV along c.", "Up to 8 eV, the mean ε₂, smoothed by 0.1 eV, has peaks of 0.38 at 1.9 eV and 12 at 6.1 eV.", "Light of 589 nm lies above the direct gap, so the index there is the real part of a complex one, which we haven't tested and which can change fast with the wavelength. The mean index rises by 0.2289 from 656 to 486 nm, for an Abbe number of 7.7, which doesn't count, since the crystal absorbs at or near those wavelengths.", "Sunlight (AM1.5G) offers 32.2 mA/cm² above the band gap of 1.42 eV, of which a film 500 nm thick on a mirror, with no reflection at its front, absorbs 16.8. With only the radiative loss of a perfect absorber with that gap, a film's efficiency would be 17.1%. That is as uncertain as the absorption near the edge.", "The shift exceeds the gap that it corrects, so the strength of the absorption near the edge is uncertain. Where that absorption is strong, the index is uncertain too, even at long wavelengths. In a magnet one shift for all transitions is crude, and those within an ion's own shell, which colour many such crystals, are missing. With Tl, spin–orbit coupling could lower the edge by anything from almost nothing to about 1.2 eV, and no value from this spectrum is corrected for that. If p, d or f levels of Tl form a band edge, spin–orbit coupling mixes them, which can brighten a weak or forbidden transition, though not one that parity forbids, and can shrink the spread between polarisations. r²SCAN+rVV10 misplaces the f levels of Ce, so the transitions from or to them are unreliable.", "The remaining notes are on the crystal's structure and ground state.", "The magnetic order is undecided, since the lowest states are too close to rank with confidence."]}, "run_times": {"this_property": ["HSE06 single point with band energies (15 atoms, 16 k-points, bands at 2 k-points, spin-polarised): 7.3 min on 16 vCPUs (Intel Xeon).", "r²SCAN+rVV10 single point with independent-particle optics, 2 runs (15 atoms, 108 k-points, spin-polarised): 2.2 min (1 k-point for the optics, 66 empty bands) and 27 min (124 empty bands, k·p interpolation between the k-points) on 16 vCPUs (Intel Xeon).", "Together these used 9.8 vCPU-hours."]}}